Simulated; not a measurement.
{"material": "amorphous Ti₀.₈Mg₀.₂O₁.₈ on GaN", "family": "amorphous insulators on GaN and silicon carbide", "design": {"channel": "GaN", "host": "Ti", "guest": "Mg", "share": 0.2, "nitrogen": 0}, "what": "one periodic stack of amorphous Ti₀.₈Mg₀.₂O₁.₈ and GaN(0001), with two interfaces", "formula": "Ga120Mg8Ti32H18N120O81", "method": "Quenched from the melt with the learned potential PET-MAD, and partly relaxed in r²SCAN with the channel's inner planes held. The barriers use this stack's line-up, HSE06 edges for the channel, and dielectric-dependent PBE0 edges for the vibrating glass. The channel is two mirrored halves, whose backs are capped with hydrogen and face each other across a gap.", "check_against_measurements": {"summary": "Barriers for holes were compared with 18 photoemission values from three groups, mostly of simple oxides on GaN. A change of insulator within one group's values was 0.63 eV off, against 1.03 eV for predicting no change, but among the metal oxides alone it was hardly better than predicting no change. Barriers for electrons failed the same check (1.6 eV off, no better than no change), and oxynitrides, the interface's own dipole and the other properties are unchecked.", "properties": {"barrier for holes": {"bar": "missed, with an error in a change of 0.63 eV, where 0.5 was allowed and predicting no change gives 1.03", "least_change_taken_as_resolved": "0.65 eV"}}, "failed": {"barrier for electrons": "an error in a change of 1.63 eV, against a bar of 0.50 and 1.60 for predicting no change"}}, "known_limit": "Against 12 measured cases on GaN and SiC, ten of this method's conduction edges were within about 0.8 eV, as often high as low. MgO's was about 3 eV too low, and that of an oxide of Al and Ti 1.5 eV too high. So a change in the barrier for electrons between insulators was no better than predicting none.", "caveats": ["By our own rule, a cell is partly crystallised if its cations' strongest Bragg peak is over half a perfect crystal's. Glassy ones have 0.15 to 0.4 of it, and some lie between.", "The hybrid's gaps of these glasses can miss those of real films by about 2 eV either way. Silica's is 9.9 eV against a measured 8.9 (Afanas'ev and Stesmans, 2000), and MgO's barriers on GaN are 2.3 eV for holes and 0.1 for electrons, against a measured 1.2 and 2.8 (Supardan and colleagues, 2019)."], "against_photoemission": "This very pair wasn't compared. In the check's TiO₂ on GaN, the insulator's conduction edge over the channel's valence edge is 0.53 eV above one group's measured value, and the barrier for holes is 0.34 eV above one group's measured value. This design may miss by another amount.", "quench_ps": 13.8, "partly_crystallised": false, "strongest_bragg_peak_of_the_cations": 0.386, "barriers_ev": {"electrons": 0.728, "holes": 1.069}, "r2scan_gap_at_one_k_point_ev": 2.164, "largest_force_left_ev_angstrom": 0.053, "structure_from_learned_potential": {"lattice_angstrom": [[9.567, 5.524, 0.0], [-9.567, 5.524, 0.0], [0.0, 0.0, 46.275]], "sites_fractional": [["Ga", 0.0004, 0.5004, 0.6059], ["Ga", 0.1658, 0.8313, 0.6059], ["Ga", 0.9987, 0.9998, 0.605], ["Ga", 0.1679, 0.3344, 0.6054], ["Ga", 0.3304, 0.6635, 0.6052], ["Ga", 0.3347, 0.1662, 0.6058], ["Ga", 0.4978, 0.4958, 0.6059], ["Ga", 0.6674, 0.8375, 0.6071], ["Ga", 0.4969, 0.9978, 0.6049], ["Ga", 0.6641, 0.329, 0.6056], ["Ga", 0.8348, 0.6697, 0.6079], ["Ga", 0.8372, 0.1676, 0.6051], ["N", 0.1654, 0.6665, 0.5914], ["N", 0.3305, 0.9986, 0.5916], ["N", 0.1674, 0.1669, 0.5925], ["N", 0.3343, 0.4997, 0.5918], ["N", 0.4993, 0.8315, 0.5928], ["N", 0.5002, 0.3314, 0.5915], ["N", 0.6661, 0.6673, 0.5945], ["N", 0.8328, 0.9989, 0.5915], ["N", 0.6675, 0.1633, 0.5922], ["N", 0.8302, 0.4999, 0.5937], ["N", 0.9997, 0.8324, 0.5922], ["N", 0.0028, 0.3367, 0.5917], ["Ga", 0.1665, 0.6668, 0.5498], ["Ga", 0.3327, 0.9998, 0.5498], ["Ga", 0.167, 0.1667, 0.5502], ["Ga", 0.3334, 0.4998, 0.5499], ["Ga", 0.5003, 0.833, 0.5503], ["Ga", 0.4999, 0.333, 0.5498], ["Ga", 0.667, 0.667, 0.5511], ["Ga", 0.8332, 0.9997, 0.5498], ["Ga", 0.667, 0.1663, 0.5501], ["Ga", 0.833, 0.5004, 0.5508], ["Ga", 0.0001, 0.8329, 0.5502], ["Ga", 0.0006, 0.3341, 0.5499], ["N", 0.0, 0.5, 0.5364], ["N", 0.1667, 0.8333, 0.5364], ["N", 0.0, 0.0, 0.5364], ["N", 0.1667, 0.3333, 0.5364], ["N", 0.3333, 0.6667, 0.5364], ["N", 0.3333, 0.1667, 0.5364], ["N", 0.5, 0.5, 0.5364], ["N", 0.6667, 0.8333, 0.5364], ["N", 0.5, 0.0, 0.5364], ["N", 0.6667, 0.3333, 0.5364], ["N", 0.8333, 0.6667, 0.5364], ["N", 0.8333, 0.1667, 0.5364], ["Ga", 0.0, 0.5, 0.4941], ["Ga", 0.1667, 0.8333, 0.4941], ["Ga", 0.0, 0.0, 0.4941], ["Ga", 0.1667, 0.3333, 0.4941], ["Ga", 0.3333, 0.6667, 0.4941], ["Ga", 0.3333, 0.1667, 0.4941], ["Ga", 0.5, 0.5, 0.4941], ["Ga", 0.6667, 0.8333, 0.4941], ["Ga", 0.5, 0.0, 0.4941], ["Ga", 0.6667, 0.3333, 0.4941], ["Ga", 0.8333, 0.6667, 0.4941], ["Ga", 0.8333, 0.1667, 0.4941], ["N", 0.1667, 0.6667, 0.4802], ["N", 0.3333, 1.0, 0.4802], ["N", 0.1667, 0.1667, 0.4802], ["N", 0.3333, 0.5, 0.4802], ["N", 0.5, 0.8333, 0.4802], ["N", 0.5, 0.3333, 0.4802], ["N", 0.6667, 0.6667, 0.4802], ["N", 0.8333, 1.0, 0.4802], ["N", 0.6667, 0.1667, 0.4802], ["N", 0.8333, 0.5, 0.4802], ["N", 0.0, 0.8333, 0.4802], ["N", 1.0, 0.3333, 0.4802], ["Ga", 0.1667, 0.6667, 0.4379], ["Ga", 0.3333, 1.0, 0.4379], ["Ga", 0.1667, 0.1667, 0.4379], ["Ga", 0.3333, 0.5, 0.4379], ["Ga", 0.5, 0.8333, 0.4379], ["Ga", 0.5, 0.3333, 0.4379], ["Ga", 0.6667, 0.6667, 0.4379], ["Ga", 0.8333, 1.0, 0.4379], ["Ga", 0.6667, 0.1667, 0.4379], ["Ga", 0.8333, 0.5, 0.4379], ["Ga", 0.0, 0.8333, 0.4379], ["Ga", 1.0, 0.3333, 0.4379], ["N", 0.0, 0.5, 0.4241], ["N", 0.1667, 0.8333, 0.4241], ["N", 0.0, 0.0, 0.4241], ["N", 0.1667, 0.3333, 0.4241], ["N", 0.3333, 0.6667, 0.4241], ["N", 0.3333, 0.1667, 0.4241], ["N", 0.5, 0.5, 0.4241], ["N", 0.6667, 0.8333, 0.4241], ["N", 0.5, 0.0, 0.4241], ["N", 0.6667, 0.3333, 0.4241], ["N", 0.8333, 0.6667, 0.4241], ["N", 0.8333, 0.1667, 0.4241], ["Ga", 0.0, 0.5, 0.3818], ["Ga", 0.1667, 0.8333, 0.3818], ["Ga", 0.0, 0.0, 0.3818], ["Ga", 0.1667, 0.3333, 0.3818], ["Ga", 0.3333, 0.6667, 0.3818], ["Ga", 0.3333, 0.1667, 0.3818], ["Ga", 0.5, 0.5, 0.3818], ["Ga", 0.6667, 0.8333, 0.3818], ["Ga", 0.5, 0.0, 0.3818], ["Ga", 0.6667, 0.3333, 0.3818], ["Ga", 0.8333, 0.6667, 0.3818], ["Ga", 0.8333, 0.1667, 0.3818], ["N", 0.1667, 0.6667, 0.368], ["N", 0.3333, 1.0, 0.368], ["N", 0.1667, 0.1667, 0.368], ["N", 0.3333, 0.5, 0.368], ["N", 0.5, 0.8333, 0.368], ["N", 0.5, 0.3333, 0.368], ["N", 0.6667, 0.6667, 0.368], ["N", 0.8333, 1.0, 0.368], ["N", 0.6667, 0.1667, 0.368], ["N", 0.8333, 0.5, 0.368], ["N", 0.0, 0.8333, 0.368], ["N", 1.0, 0.3333, 0.368], ["H", 0.3333, 1.0, 0.3459], ["H", 0.1667, 0.1667, 0.3459], ["H", 0.3333, 0.5, 0.3459], ["H", 0.5, 0.8333, 0.3459], ["H", 0.6667, 0.6667, 0.3459], ["H", 0.6667, 0.1667, 0.3459], ["H", 0.8333, 0.5, 0.3459], ["H", 0.0, 0.8333, 0.3459], ["H", 1.0, 0.3333, 0.3459], ["Ga", 0.9988, 0.5033, 0.9998], ["Ga", 0.1652, 0.8381, 0.0], ["Ga", 0.9975, 0.0064, 0.9991], ["Ga", 0.1643, 0.3368, 0.0006], ["Ga", 0.3309, 0.6704, 0.0005], ["Ga", 0.3284, 0.1687, 0.0005], ["Ga", 0.4968, 0.5019, 0.001], ["Ga", 0.6641, 0.834, 0.9996], ["Ga", 0.4969, 0.0036, 0.9998], ["Ga", 0.6609, 0.3342, 0.9995], ["Ga", 0.8249, 0.6633, 0.9979], ["Ga", 0.8342, 0.1744, 0.9981], ["N", 0.164, 0.6711, 0.014], ["N", 0.3307, 0.0038, 0.0145], ["N", 0.1642, 0.1699, 0.0144], ["N", 0.3311, 0.5034, 0.0144], ["N", 0.4989, 0.8377, 0.0131], ["N", 0.4948, 0.3341, 0.0145], ["N", 0.6637, 0.6679, 0.0145], ["N", 0.8295, 0.0045, 0.0126], ["N", 0.6653, 0.1691, 0.0129], ["N", 0.8298, 0.5001, 0.0129], ["N", 0.9935, 0.8345, 0.0117], ["N", 0.9991, 0.3372, 0.0142], ["Ga", 0.1662, 0.667, 0.056], ["Ga", 0.3332, 0.0006, 0.0562], ["Ga", 0.1666, 0.1672, 0.0562], ["Ga", 0.3332, 0.5003, 0.0562], ["Ga", 0.5002, 0.834, 0.0557], ["Ga", 0.4993, 0.3332, 0.0562], ["Ga", 0.6667, 0.6667, 0.056], ["Ga", 0.8328, 0.0008, 0.0552], ["Ga", 0.6669, 0.1671, 0.0554], ["Ga", 0.8329, 0.5002, 0.0554], ["Ga", 0.9986, 0.8333, 0.055], ["Ga", 0.9998, 0.3337, 0.056], ["N", 0.0, 0.5, 0.07], ["N", 0.1667, 0.8333, 0.07], ["N", 0.0, 0.0, 0.07], ["N", 0.1667, 0.3333, 0.07], ["N", 0.3333, 0.6667, 0.07], ["N", 0.3333, 0.1667, 0.07], ["N", 0.5, 0.5, 0.07], ["N", 0.6667, 0.8333, 0.07], ["N", 0.5, 0.0, 0.07], ["N", 0.6667, 0.3333, 0.07], ["N", 0.8333, 0.6667, 0.07], ["N", 0.8333, 0.1667, 0.07], ["Ga", 0.0, 0.5, 0.1122], ["Ga", 0.1667, 0.8333, 0.1122], ["Ga", 0.0, 0.0, 0.1122], ["Ga", 0.1667, 0.3333, 0.1122], ["Ga", 0.3333, 0.6667, 0.1122], ["Ga", 0.3333, 0.1667, 0.1122], ["Ga", 0.5, 0.5, 0.1122], ["Ga", 0.6667, 0.8333, 0.1122], ["Ga", 0.5, 0.0, 0.1122], ["Ga", 0.6667, 0.3333, 0.1122], ["Ga", 0.8333, 0.6667, 0.1122], ["Ga", 0.8333, 0.1667, 0.1122], ["N", 0.1667, 0.6667, 0.1261], ["N", 0.3333, 1.0, 0.1261], ["N", 0.1667, 0.1667, 0.1261], ["N", 0.3333, 0.5, 0.1261], ["N", 0.5, 0.8333, 0.1261], ["N", 0.5, 0.3333, 0.1261], ["N", 0.6667, 0.6667, 0.1261], ["N", 0.8333, 1.0, 0.1261], ["N", 0.6667, 0.1667, 0.1261], ["N", 0.8333, 0.5, 0.1261], ["N", 0.0, 0.8333, 0.1261], ["N", 1.0, 0.3333, 0.1261], ["Ga", 0.1667, 0.6667, 0.1684], ["Ga", 0.3333, 1.0, 0.1684], ["Ga", 0.1667, 0.1667, 0.1684], ["Ga", 0.3333, 0.5, 0.1684], ["Ga", 0.5, 0.8333, 0.1684], ["Ga", 0.5, 0.3333, 0.1684], ["Ga", 0.6667, 0.6667, 0.1684], ["Ga", 0.8333, 1.0, 0.1684], ["Ga", 0.6667, 0.1667, 0.1684], ["Ga", 0.8333, 0.5, 0.1684], ["Ga", 0.0, 0.8333, 0.1684], ["Ga", 1.0, 0.3333, 0.1684], ["N", 0.0, 0.5, 0.1822], ["N", 0.1667, 0.8333, 0.1822], ["N", 0.0, 0.0, 0.1822], ["N", 0.1667, 0.3333, 0.1822], ["N", 0.3333, 0.6667, 0.1822], ["N", 0.3333, 0.1667, 0.1822], ["N", 0.5, 0.5, 0.1822], ["N", 0.6667, 0.8333, 0.1822], ["N", 0.5, 0.0, 0.1822], ["N", 0.6667, 0.3333, 0.1822], ["N", 0.8333, 0.6667, 0.1822], ["N", 0.8333, 0.1667, 0.1822], ["Ga", 0.0, 0.5, 0.2245], ["Ga", 0.1667, 0.8333, 0.2245], ["Ga", 0.0, 0.0, 0.2245], ["Ga", 0.1667, 0.3333, 0.2245], ["Ga", 0.3333, 0.6667, 0.2245], ["Ga", 0.3333, 0.1667, 0.2245], ["Ga", 0.5, 0.5, 0.2245], ["Ga", 0.6667, 0.8333, 0.2245], ["Ga", 0.5, 0.0, 0.2245], ["Ga", 0.6667, 0.3333, 0.2245], ["Ga", 0.8333, 0.6667, 0.2245], ["Ga", 0.8333, 0.1667, 0.2245], ["N", 0.1667, 0.6667, 0.2383], ["N", 0.3333, 1.0, 0.2383], ["N", 0.1667, 0.1667, 0.2383], ["N", 0.3333, 0.5, 0.2383], ["N", 0.5, 0.8333, 0.2383], ["N", 0.5, 0.3333, 0.2383], ["N", 0.6667, 0.6667, 0.2383], ["N", 0.8333, 1.0, 0.2383], ["N", 0.6667, 0.1667, 0.2383], ["N", 0.8333, 0.5, 0.2383], ["N", 0.0, 0.8333, 0.2383], ["N", 1.0, 0.3333, 0.2383], ["H", 0.3333, 1.0, 0.2604], ["H", 0.1667, 0.1667, 0.2604], ["H", 0.3333, 0.5, 0.2604], ["H", 0.5, 0.8333, 0.2604], ["H", 0.6667, 0.6667, 0.2604], ["H", 0.6667, 0.1667, 0.2604], ["H", 0.8333, 0.5, 0.2604], ["H", 0.0, 0.8333, 0.2604], ["H", 1.0, 0.3333, 0.2604], ["Ti", 0.5008, 0.1482, 0.6665], ["Ti", 0.2172, 0.5925, 0.7721], ["O", 0.6024, 0.4651, 0.9114], ["O", 0.8749, 0.6429, 0.7645], ["O", 0.871, 0.0298, 0.69], ["O", 0.7763, 0.6284, 0.9592], ["O", 0.6619, 0.805, 0.9603], ["O", 0.4685, 0.2821, 0.6927], ["O", 0.318, 0.3457, 0.9171], ["O", 0.8384, 0.4497, 0.8161], ["O", 0.9487, 0.935, 0.8065], ["Ti", 0.6572, 0.6705, 0.9393], ["O", 0.8222, 0.5614, 0.8695], ["Ti", 0.7165, 0.829, 0.7367], ["O", 0.6586, 0.9597, 0.7312], ["O", 0.0108, 0.5158, 0.9599], ["Ti", 0.2594, 0.8667, 0.8708], ["O", 0.6332, 0.1031, 0.688], ["O", 0.3235, 0.4723, 0.6891], ["O", 0.1638, 0.5116, 0.917], ["O", 0.3967, 0.311, 0.8614], ["O", 0.6489, 0.3978, 0.7461], ["Ti", 0.9332, 0.804, 0.8335], ["O", 0.1768, 0.3359, 0.646], ["O", 0.8565, 0.2288, 0.9597], ["Ti", 0.9634, 0.5789, 0.7942], ["O", 0.7725, 0.6554, 0.8192], ["Mg", 0.3048, 0.9209, 0.7372], ["Ti", 0.4697, 0.2058, 0.8728], ["O", 0.0168, 0.0626, 0.961], ["Ti", 0.4784, 0.28, 0.7331], ["Ti", 0.3181, 0.8202, 0.6703], ["Ti", 0.6567, 0.1234, 0.7277], ["O", 0.6235, 0.2747, 0.644], ["O", 0.7012, 0.7805, 0.697], ["Ti", 0.9758, 0.8548, 0.8965], ["O", 0.9023, 0.9141, 0.7456], ["O", 0.1359, 0.2315, 0.8462], ["Mg", 0.9505, 0.0703, 0.8374], ["Ti", 0.0668, 0.3077, 0.872], ["O", 0.9993, 0.9974, 0.645], ["O", 0.4727, 0.012, 0.9602], ["O", 0.2379, 0.2537, 0.7961], ["O", 0.27, 0.1614, 0.7383], ["O", 0.7928, 0.7467, 0.9097], ["O", 0.0201, 0.5122, 0.7606], ["Mg", 0.1541, 0.6873, 0.9362], ["O", 0.3764, 0.0359, 0.8557], ["O", 0.8591, 0.4006, 0.9092], ["O", 0.4691, 0.8176, 0.687], ["O", 0.0598, 0.4679, 0.858], ["Ti", 0.1951, 0.5034, 0.6721], ["O", 0.2968, 0.4753, 0.8632], ["Mg", 0.1719, 0.997, 0.6666], ["O", 0.8898, 0.556, 0.6979], ["Ti", 0.3247, 0.3701, 0.8264], ["Ti", 0.4856, 0.3321, 0.9394], ["O", 0.8809, 0.1813, 0.6432], ["O", 0.04, 0.3466, 0.6909], ["O", 0.4905, 0.1105, 0.7403], ["Ti", 0.9929, 0.6385, 0.6691], ["O", 0.8622, 0.7005, 0.6485], ["O", 0.2985, 0.7545, 0.7557], ["O", 0.1253, 0.9124, 0.7488], ["Ti", 0.1297, 0.1753, 0.9342], ["O", 0.3156, 0.6566, 0.9609], ["O", 0.3163, 0.9598, 0.6922], ["O", 0.0432, 0.7728, 0.805], ["O", 0.8954, 0.2043, 0.8563], ["O", 0.4575, 0.9822, 0.6443], ["O", 0.0275, 0.2369, 0.911], ["O", 0.999, 0.5093, 0.6456], ["O", 0.9956, 0.7011, 0.9136], ["O", 0.1588, 0.1566, 0.6882], ["O", 0.5143, 0.4278, 0.812], ["O", 0.0072, 0.8773, 0.6938], ["Ti", 0.3455, 0.336, 0.6701], ["O", 0.1604, 0.822, 0.6465], ["Ti", 0.3022, 0.5151, 0.9383], ["O", 0.8148, 0.2773, 0.7345], ["O", 0.1062, 0.0209, 0.9109], ["Ti", 0.0856, 0.0514, 0.7242], ["Mg", 0.6126, 0.524, 0.7741], ["O", 0.3137, 0.1628, 0.959], ["Ti", 0.9675, 0.3641, 0.9356], ["O", 0.0783, 0.8254, 0.8631], ["Mg", 0.0152, 0.3401, 0.7342], ["Ti", 0.821, 0.5492, 0.9077], ["Ti", 0.4436, 0.4848, 0.8879], ["Ti", 0.6519, 0.9238, 0.682], ["O", 0.1679, 0.3486, 0.9602], ["O", 0.2102, 0.4473, 0.7504], ["O", 0.5841, 0.5778, 0.8617], ["Ti", 0.3358, 0.0049, 0.9405], ["O", 0.3354, 0.1554, 0.6463], ["O", 0.3126, 0.7516, 0.8547], ["O", 0.3034, 0.6495, 0.6444], ["O", 0.6115, 0.326, 0.9612], ["O", 0.9069, 0.9065, 0.8627], ["O", 0.6385, 0.3109, 0.8564], ["Ti", 0.9987, 0.1857, 0.6696], ["Mg", 0.8462, 0.482, 0.7364], ["Ti", 0.2286, 0.5781, 0.8405], ["O", 0.6906, 0.8726, 0.6468], ["O", 0.4654, 0.4466, 0.6443], ["Ti", 0.6585, 0.4959, 0.8405], ["O", 0.4708, 0.6198, 0.9142], ["O", 0.4448, 0.1712, 0.9124], ["Ti", 0.9767, 0.8337, 0.7723], ["O", 0.3055, 0.5185, 0.8091], ["O", 0.0566, 0.1825, 0.7416], ["O", 0.631, 0.6992, 0.7611], ["O", 0.1406, 0.6093, 0.808], ["O", 0.1706, 0.6559, 0.6881], ["Mg", 0.845, 0.3712, 0.8561], ["O", 0.2903, 0.8713, 0.9094], ["Ti", 0.245, 0.3017, 0.7589], ["O", 0.1873, 0.8564, 0.9605], ["O", 0.4824, 0.4934, 0.9606], ["O", 0.4319, 0.4053, 0.7511], ["Ti", 0.8667, 0.8525, 0.6711]]}, "structure_after_r2scan": {"lattice_angstrom": [[9.567, 5.524, 0.0], [-9.567, 5.524, 0.0], [0.0, 0.0, 46.275]], "sites_fractional": [["Ga", 0.0005, 0.4983, 0.6058], ["Ga", 0.1664, 0.8293, 0.6063], ["Ga", 0.9993, 0.9981, 0.6056], ["Ga", 0.1685, 0.3325, 0.6058], ["Ga", 0.331, 0.6617, 0.6056], ["Ga", 0.3352, 0.1643, 0.6063], ["Ga", 0.4984, 0.4937, 0.6064], ["Ga", 0.6682, 0.8355, 0.6074], ["Ga", 0.4975, 0.996, 0.6053], ["Ga", 0.6644, 0.3266, 0.6061], ["Ga", 0.8357, 0.668, 0.608], ["Ga", 0.8381, 0.1659, 0.6056], ["N", 0.1661, 0.6649, 0.5917], ["N", 0.3313, 0.9969, 0.5919], ["N", 0.1681, 0.1652, 0.5928], ["N", 0.335, 0.4978, 0.5921], ["N", 0.5, 0.8297, 0.593], ["N", 0.5006, 0.3293, 0.5918], ["N", 0.6666, 0.6654, 0.5947], ["N", 0.8336, 0.9972, 0.5917], ["N", 0.6683, 0.1616, 0.5925], ["N", 0.8304, 0.4981, 0.5939], ["N", 0.0006, 0.8313, 0.5925], ["N", 0.0034, 0.3346, 0.5919], ["Ga", 0.1666, 0.6668, 0.55], ["Ga", 0.3326, 0.9996, 0.5501], ["Ga", 0.167, 0.1666, 0.5504], ["Ga", 0.3335, 0.4997, 0.5501], ["Ga", 0.5003, 0.8328, 0.5505], ["Ga", 0.4999, 0.3326, 0.5501], ["Ga", 0.6669, 0.6667, 0.5512], ["Ga", 0.8333, 0.9996, 0.5501], ["Ga", 0.6671, 0.166, 0.5503], ["Ga", 0.8328, 0.5001, 0.5508], ["Ga", 0.0002, 0.833, 0.5504], ["Ga", 0.0008, 0.3338, 0.55], ["N", 0.0, 0.5, 0.5364], ["N", 0.1667, 0.8333, 0.5364], ["N", 0.0, 0.0, 0.5364], ["N", 0.1667, 0.3333, 0.5364], ["N", 0.3333, 0.6667, 0.5364], ["N", 0.3333, 0.1667, 0.5364], ["N", 0.5, 0.5, 0.5364], ["N", 0.6667, 0.8333, 0.5364], ["N", 0.5, 0.0, 0.5364], ["N", 0.6667, 0.3333, 0.5364], ["N", 0.8333, 0.6667, 0.5364], ["N", 0.8333, 0.1667, 0.5364], ["Ga", 0.0, 0.5, 0.4941], ["Ga", 0.1667, 0.8333, 0.4941], ["Ga", 0.0, 0.0, 0.4941], ["Ga", 0.1667, 0.3333, 0.4941], ["Ga", 0.3333, 0.6667, 0.4941], ["Ga", 0.3333, 0.1667, 0.4941], ["Ga", 0.5, 0.5, 0.4941], ["Ga", 0.6667, 0.8333, 0.4941], ["Ga", 0.5, 0.0, 0.4941], ["Ga", 0.6667, 0.3333, 0.4941], ["Ga", 0.8333, 0.6667, 0.4941], ["Ga", 0.8333, 0.1667, 0.4941], ["N", 0.1667, 0.6667, 0.4802], ["N", 0.3333, 1.0, 0.4802], ["N", 0.1667, 0.1667, 0.4802], ["N", 0.3333, 0.5, 0.4802], ["N", 0.5, 0.8333, 0.4802], ["N", 0.5, 0.3333, 0.4802], ["N", 0.6667, 0.6667, 0.4802], ["N", 0.8333, 1.0, 0.4802], ["N", 0.6667, 0.1667, 0.4802], ["N", 0.8333, 0.5, 0.4802], ["N", 0.0, 0.8333, 0.4802], ["N", 1.0, 0.3333, 0.4802], ["Ga", 0.1667, 0.6667, 0.4379], ["Ga", 0.3333, 1.0, 0.4379], ["Ga", 0.1667, 0.1667, 0.4379], ["Ga", 0.3333, 0.5, 0.4379], ["Ga", 0.5, 0.8333, 0.4379], ["Ga", 0.5, 0.3333, 0.4379], ["Ga", 0.6667, 0.6667, 0.4379], ["Ga", 0.8333, 1.0, 0.4379], ["Ga", 0.6667, 0.1667, 0.4379], ["Ga", 0.8333, 0.5, 0.4379], ["Ga", 0.0, 0.8333, 0.4379], ["Ga", 1.0, 0.3333, 0.4379], ["N", 0.0, 0.5, 0.4241], ["N", 0.1667, 0.8333, 0.4241], ["N", 0.0, 0.0, 0.4241], ["N", 0.1667, 0.3333, 0.4241], ["N", 0.3333, 0.6667, 0.4241], ["N", 0.3333, 0.1667, 0.4241], ["N", 0.5, 0.5, 0.4241], ["N", 0.6667, 0.8333, 0.4241], ["N", 0.5, 0.0, 0.4241], ["N", 0.6667, 0.3333, 0.4241], ["N", 0.8333, 0.6667, 0.4241], ["N", 0.8333, 0.1667, 0.4241], ["Ga", 0.0, 0.5, 0.3818], ["Ga", 0.1667, 0.8333, 0.3818], ["Ga", 0.0, 0.0, 0.3818], ["Ga", 0.1667, 0.3333, 0.3818], ["Ga", 0.3333, 0.6667, 0.3818], ["Ga", 0.3333, 0.1667, 0.3818], ["Ga", 0.5, 0.5, 0.3818], ["Ga", 0.6667, 0.8333, 0.3818], ["Ga", 0.5, 0.0, 0.3818], ["Ga", 0.6667, 0.3333, 0.3818], ["Ga", 0.8333, 0.6667, 0.3818], ["Ga", 0.8333, 0.1667, 0.3818], ["N", 0.1667, 0.6667, 0.368], ["N", 0.3333, 1.0, 0.368], ["N", 0.1667, 0.1667, 0.368], ["N", 0.3333, 0.5, 0.368], ["N", 0.5, 0.8333, 0.368], ["N", 0.5, 0.3333, 0.368], ["N", 0.6667, 0.6667, 0.368], ["N", 0.8333, 1.0, 0.368], ["N", 0.6667, 0.1667, 0.368], ["N", 0.8333, 0.5, 0.368], ["N", 0.0, 0.8333, 0.368], ["N", 1.0, 0.3333, 0.368], ["H", 0.3333, 1.0, 0.3459], ["H", 0.1667, 0.1667, 0.3459], ["H", 0.3333, 0.5, 0.3459], ["H", 0.5, 0.8333, 0.3459], ["H", 0.6667, 0.6667, 0.3459], ["H", 0.6667, 0.1667, 0.3459], ["H", 0.8333, 0.5, 0.3459], ["H", 0.0, 0.8333, 0.3459], ["H", 1.0, 0.3333, 0.3459], ["Ga", 0.0017, 0.5026, 1.0], ["Ga", 0.1679, 0.8378, 0.0001], ["Ga", 0.0005, 0.0062, 0.9994], ["Ga", 0.1678, 0.3365, 0.0008], ["Ga", 0.3338, 0.6697, 0.0009], ["Ga", 0.3315, 0.1684, 0.0005], ["Ga", 0.5004, 0.5016, 0.0013], ["Ga", 0.6666, 0.8334, 0.9999], ["Ga", 0.4996, 0.0034, 0.0001], ["Ga", 0.6647, 0.3345, 0.0004], ["Ga", 0.8283, 0.6641, 0.9991], ["Ga", 0.8374, 0.1742, 0.998], ["N", 0.1667, 0.6708, 0.014], ["N", 0.3335, 0.0038, 0.0145], ["N", 0.1674, 0.1699, 0.0144], ["N", 0.3341, 0.5029, 0.0145], ["N", 0.5013, 0.8374, 0.0133], ["N", 0.4977, 0.3336, 0.0146], ["N", 0.6661, 0.6678, 0.0149], ["N", 0.8325, 0.0045, 0.0125], ["N", 0.6686, 0.1688, 0.013], ["N", 0.8336, 0.5003, 0.0134], ["N", 0.9973, 0.8352, 0.012], ["N", 0.0021, 0.3369, 0.0142], ["Ga", 0.1665, 0.6671, 0.056], ["Ga", 0.3335, 0.0007, 0.0562], ["Ga", 0.1671, 0.1673, 0.0562], ["Ga", 0.3334, 0.5001, 0.0563], ["Ga", 0.5004, 0.834, 0.0558], ["Ga", 0.4994, 0.3332, 0.0563], ["Ga", 0.6667, 0.6668, 0.0563], ["Ga", 0.8332, 0.0011, 0.0553], ["Ga", 0.6674, 0.1669, 0.0555], ["Ga", 0.8335, 0.5002, 0.0557], ["Ga", 0.9993, 0.8335, 0.0552], ["Ga", 0.0001, 0.3336, 0.056], ["N", 0.0, 0.5, 0.07], ["N", 0.1667, 0.8333, 0.07], ["N", 0.0, 0.0, 0.07], ["N", 0.1667, 0.3333, 0.07], ["N", 0.3333, 0.6667, 0.07], ["N", 0.3333, 0.1667, 0.07], ["N", 0.5, 0.5, 0.07], ["N", 0.6667, 0.8333, 0.07], ["N", 0.5, 0.0, 0.07], ["N", 0.6667, 0.3333, 0.07], ["N", 0.8333, 0.6667, 0.07], ["N", 0.8333, 0.1667, 0.07], ["Ga", 0.0, 0.5, 0.1122], ["Ga", 0.1667, 0.8333, 0.1122], ["Ga", 0.0, 0.0, 0.1122], ["Ga", 0.1667, 0.3333, 0.1122], ["Ga", 0.3333, 0.6667, 0.1122], ["Ga", 0.3333, 0.1667, 0.1122], ["Ga", 0.5, 0.5, 0.1122], ["Ga", 0.6667, 0.8333, 0.1122], ["Ga", 0.5, 0.0, 0.1122], ["Ga", 0.6667, 0.3333, 0.1122], ["Ga", 0.8333, 0.6667, 0.1122], ["Ga", 0.8333, 0.1667, 0.1122], ["N", 0.1667, 0.6667, 0.1261], ["N", 0.3333, 1.0, 0.1261], ["N", 0.1667, 0.1667, 0.1261], ["N", 0.3333, 0.5, 0.1261], ["N", 0.5, 0.8333, 0.1261], ["N", 0.5, 0.3333, 0.1261], ["N", 0.6667, 0.6667, 0.1261], ["N", 0.8333, 1.0, 0.1261], ["N", 0.6667, 0.1667, 0.1261], ["N", 0.8333, 0.5, 0.1261], ["N", 0.0, 0.8333, 0.1261], ["N", 1.0, 0.3333, 0.1261], ["Ga", 0.1667, 0.6667, 0.1684], ["Ga", 0.3333, 1.0, 0.1684], ["Ga", 0.1667, 0.1667, 0.1684], ["Ga", 0.3333, 0.5, 0.1684], ["Ga", 0.5, 0.8333, 0.1684], ["Ga", 0.5, 0.3333, 0.1684], ["Ga", 0.6667, 0.6667, 0.1684], ["Ga", 0.8333, 1.0, 0.1684], ["Ga", 0.6667, 0.1667, 0.1684], ["Ga", 0.8333, 0.5, 0.1684], ["Ga", 0.0, 0.8333, 0.1684], ["Ga", 1.0, 0.3333, 0.1684], ["N", 0.0, 0.5, 0.1822], ["N", 0.1667, 0.8333, 0.1822], ["N", 0.0, 0.0, 0.1822], ["N", 0.1667, 0.3333, 0.1822], ["N", 0.3333, 0.6667, 0.1822], ["N", 0.3333, 0.1667, 0.1822], ["N", 0.5, 0.5, 0.1822], ["N", 0.6667, 0.8333, 0.1822], ["N", 0.5, 0.0, 0.1822], ["N", 0.6667, 0.3333, 0.1822], ["N", 0.8333, 0.6667, 0.1822], ["N", 0.8333, 0.1667, 0.1822], ["Ga", 0.0, 0.5, 0.2245], ["Ga", 0.1667, 0.8333, 0.2245], ["Ga", 0.0, 0.0, 0.2245], ["Ga", 0.1667, 0.3333, 0.2245], ["Ga", 0.3333, 0.6667, 0.2245], ["Ga", 0.3333, 0.1667, 0.2245], ["Ga", 0.5, 0.5, 0.2245], ["Ga", 0.6667, 0.8333, 0.2245], ["Ga", 0.5, 0.0, 0.2245], ["Ga", 0.6667, 0.3333, 0.2245], ["Ga", 0.8333, 0.6667, 0.2245], ["Ga", 0.8333, 0.1667, 0.2245], ["N", 0.1667, 0.6667, 0.2383], ["N", 0.3333, 1.0, 0.2383], ["N", 0.1667, 0.1667, 0.2383], ["N", 0.3333, 0.5, 0.2383], ["N", 0.5, 0.8333, 0.2383], ["N", 0.5, 0.3333, 0.2383], ["N", 0.6667, 0.6667, 0.2383], ["N", 0.8333, 1.0, 0.2383], ["N", 0.6667, 0.1667, 0.2383], ["N", 0.8333, 0.5, 0.2383], ["N", 0.0, 0.8333, 0.2383], ["N", 1.0, 0.3333, 0.2383], ["H", 0.3333, 1.0, 0.2604], ["H", 0.1667, 0.1667, 0.2604], ["H", 0.3333, 0.5, 0.2604], ["H", 0.5, 0.8333, 0.2604], ["H", 0.6667, 0.6667, 0.2604], ["H", 0.6667, 0.1667, 0.2604], ["H", 0.8333, 0.5, 0.2604], ["H", 0.0, 0.8333, 0.2604], ["H", 1.0, 0.3333, 0.2604], ["Ti", 0.5049, 0.1446, 0.667], ["Ti", 0.2244, 0.594, 0.7668], ["O", 0.6212, 0.4705, 0.912], ["O", 0.8819, 0.6306, 0.7655], ["O", 0.8718, 0.0257, 0.6906], ["O", 0.7839, 0.6311, 0.9606], ["O", 0.6654, 0.8036, 0.9609], ["O", 0.4722, 0.2775, 0.6932], ["O", 0.3326, 0.3455, 0.9176], ["O", 0.8621, 0.4252, 0.8134], ["O", 0.9493, 0.9074, 0.8082], ["Ti", 0.671, 0.6744, 0.9397], ["O", 0.8422, 0.5918, 0.8676], ["Ti", 0.7209, 0.8197, 0.7372], ["O", 0.6634, 0.9525, 0.7321], ["O", 0.0188, 0.5115, 0.9601], ["Ti", 0.2782, 0.8608, 0.871], ["O", 0.6357, 0.0974, 0.6889], ["O", 0.3266, 0.4661, 0.6899], ["O", 0.1738, 0.5105, 0.9177], ["O", 0.427, 0.314, 0.863], ["O", 0.659, 0.393, 0.746], ["Ti", 0.9337, 0.7676, 0.8367], ["O", 0.1805, 0.3323, 0.6464], ["O", 0.8664, 0.2264, 0.9593], ["Ti", 0.9768, 0.5656, 0.7931], ["O", 0.7715, 0.6272, 0.8178], ["Mg", 0.3104, 0.9275, 0.7369], ["Ti", 0.493, 0.2022, 0.8743], ["O", 0.0258, 0.06, 0.9612], ["Ti", 0.4877, 0.2774, 0.7338], ["Ti", 0.3209, 0.8145, 0.671], ["Ti", 0.6626, 0.1169, 0.7285], ["O", 0.6266, 0.2722, 0.6446], ["O", 0.7056, 0.7747, 0.6974], ["Ti", 0.9907, 0.8517, 0.8977], ["O", 0.9052, 0.9021, 0.7472], ["O", 0.1551, 0.2117, 0.8487], ["Mg", 0.9687, 0.0515, 0.8374], ["Ti", 0.0829, 0.2946, 0.8716], ["O", 0.0025, 0.9974, 0.6457], ["O", 0.4772, 0.0121, 0.9605], ["O", 0.2424, 0.237, 0.7968], ["O", 0.277, 0.1537, 0.7384], ["O", 0.8114, 0.7619, 0.912], ["O", 0.0327, 0.5118, 0.7568], ["Mg", 0.1645, 0.6839, 0.9367], ["O", 0.4008, 0.034, 0.8571], ["O", 0.8729, 0.4016, 0.9083], ["O", 0.4715, 0.8127, 0.6878], ["O", 0.0703, 0.4512, 0.8558], ["Ti", 0.1992, 0.4961, 0.6725], ["O", 0.2999, 0.4601, 0.8653], ["Mg", 0.1749, 0.9938, 0.6672], ["O", 0.8926, 0.5546, 0.6974], ["Ti", 0.3362, 0.3532, 0.8274], ["Ti", 0.4989, 0.3353, 0.9398], ["O", 0.883, 0.1763, 0.6436], ["O", 0.0449, 0.3412, 0.6912], ["O", 0.4989, 0.108, 0.7413], ["Ti", 0.9971, 0.6344, 0.6687], ["O", 0.8661, 0.6992, 0.6486], ["O", 0.3083, 0.7581, 0.7515], ["O", 0.1303, 0.9081, 0.7513], ["Ti", 0.1433, 0.1716, 0.935], ["O", 0.3229, 0.6544, 0.9614], ["O", 0.32, 0.9578, 0.6922], ["O", 0.0466, 0.7502, 0.8075], ["O", 0.9119, 0.1869, 0.855], ["O", 0.4612, 0.9793, 0.6448], ["O", 0.0426, 0.2344, 0.9109], ["O", 0.9985, 0.5033, 0.6455], ["O", 0.0025, 0.6936, 0.9148], ["O", 0.1617, 0.1525, 0.6891], ["O", 0.5223, 0.4083, 0.8127], ["O", 0.0099, 0.8755, 0.6945], ["Ti", 0.3511, 0.3311, 0.6706], ["O", 0.162, 0.8188, 0.6469], ["Ti", 0.3127, 0.5142, 0.9388], ["O", 0.8225, 0.2693, 0.7357], ["O", 0.1256, 0.0186, 0.912], ["Ti", 0.0891, 0.043, 0.7256], ["Mg", 0.6313, 0.5192, 0.7765], ["O", 0.3214, 0.1637, 0.959], ["Ti", 0.9791, 0.3622, 0.9355], ["O", 0.0988, 0.8198, 0.8645], ["Mg", 0.0226, 0.3299, 0.7343], ["Ti", 0.8333, 0.5452, 0.9056], ["Ti", 0.4528, 0.4848, 0.8885], ["Ti", 0.6544, 0.9189, 0.6824], ["O", 0.1776, 0.3459, 0.9604], ["O", 0.2208, 0.4385, 0.7507], ["O", 0.5895, 0.5808, 0.8615], ["Ti", 0.3408, 0.0021, 0.9403], ["O", 0.337, 0.1528, 0.6468], ["O", 0.3213, 0.7376, 0.8548], ["O", 0.3069, 0.6467, 0.6448], ["O", 0.6217, 0.3262, 0.9618], ["O", 0.9209, 0.8905, 0.8631], ["O", 0.6683, 0.3182, 0.8594], ["Ti", 0.0014, 0.1782, 0.6697], ["Mg", 0.8536, 0.4761, 0.7354], ["Ti", 0.2407, 0.5652, 0.8394], ["O", 0.694, 0.8677, 0.6473], ["O", 0.47, 0.4448, 0.6448], ["Ti", 0.6566, 0.4847, 0.8428], ["O", 0.4811, 0.6191, 0.9148], ["O", 0.4602, 0.1727, 0.9133], ["Ti", 0.9795, 0.8222, 0.7746], ["O", 0.3267, 0.5018, 0.8123], ["O", 0.061, 0.1728, 0.7433], ["O", 0.6361, 0.6874, 0.7612], ["O", 0.162, 0.5978, 0.8044], ["O", 0.1729, 0.6504, 0.688], ["Mg", 0.8579, 0.3392, 0.8513], ["O", 0.301, 0.8655, 0.9099], ["Ti", 0.2531, 0.2915, 0.76], ["O", 0.1934, 0.8553, 0.9606], ["O", 0.49, 0.4907, 0.9611], ["O", 0.4413, 0.3957, 0.7538], ["Ti", 0.8685, 0.8473, 0.6715]]}, "definitions": "The barrier for holes is the channel's valence edge less the insulator's, and that for electrons is the insulator's conduction edge less the channel's. By our own rule, the glass's valence edge passes over one filled level for every 20 anions, which in oxides usually puts it 0.2 to 0.7 eV under the highest, and with nitrogen can put it further. Its conduction edge passes over up to as many empty levels that are spread over fewer than ten atoms.", "run_times": ["r²SCAN and HSE06 on the channel's crystal (4 atoms): 11 s on 16 vCPUs (Intel Xeon).", "melt, quench and vibrations of the glass with PET-MAD, 6 runs (112 atoms): 972 to 2,424 s each on 4 vCPUs (AMD EPYC, Intel Xeon).", "r²SCAN relaxation of the glass in the DFT code, 6 runs (112 atoms): 148 to 806 s each on 16 vCPUs (AMD EPYC).", "levels of the glass in the DFT code, once with HSE06 and twice with dielectric-dependent PBE0, 6 runs (112 atoms): 353 to 775 s each on 16 vCPUs (AMD EPYC, Intel Xeon).", "melt and quench of the insulator on the channel with PET-MAD, 10 runs (289 atoms): 907 to 1,509 s each on 16 vCPUs (AMD EPYC, Intel Xeon).", "r²SCAN relaxation of the stack in the DFT code, 10 runs (379 atoms): 307 to 1,224 s each on 16 vCPUs (AMD EPYC, Intel Xeon)."]}